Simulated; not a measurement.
{"material": "amorphous Al₂O₃", "defect": "S in place of Al", "method": "These results are calculated by density functional theory, in the hybrid HSE06 unless a key names another functional. The film is modelled by 6 periodic cells, with no surface, which were chosen from 8 for a low energy and a wide gap. First the learned potential PET-MAD-S 1.6 quenched them from the melt at about 60 K/ps, with springs to keep hot anions from pairing. r²SCAN then aged each by keeping whichever of over 100 local disturbances lowered it, and r²SCAN+rVV10 relaxed it to zero stress. Plain r²SCAN then relaxed its atoms once more. Each site is a random Al atom of a cell. The film only relaxes about the defect, and isn't melted or annealed with it, so an impurity that was there during growth may be bonded otherwise. Our plane-wave PAW DFT code relaxed each charge at fixed volume and spin, first in r²SCAN (500 eV) from distorted starts and from the neighbouring charges' structures, and then in HSE06 (450 eV) from the best of those, at the k-point (¼, ¼, ¼), with Γ too for the band edges. Spin–orbit coupling and zero-point motion are left out. Charged cells have Kumagai and Oba's correction, and vertical levels that of Gake et al., both in our own code, with the film's dielectric constants from perturbation theory in r²SCAN, at Γ in one to three of its cells.", "known_error": "In our tests, mostly on vacancies, H and main-group guests in oxides and nitrides, a site's thermodynamic level in HSE06 moved by 0.05 eV in VASP at the same structures (root mean square), by 0.2 in a cell four times as large, and by 0.2 with 60% more starts, which moved a mean of six sites by 0.1. Most hardly moved, and a few by 1 eV or more. Those starts moved HSE06's vertical levels by 0.4 eV, and formation energies in both HSE06 and r²SCAN by 0.2, apart from two sites in Si₃N₄. Where we compared them, HSE06's gaps of such cells lay from about 1.5 eV under measured ones (SiO₂ and AlN) to about 1 over (Nb₂O₅), so whether a level near an edge is in a real film's gap isn't settled.", "check_against_measurements": "In HSE06, eleven vertical levels in amorphous oxides were 0.9 eV from measured absorption, photoemission and detrapping energies (root mean square), which misses our bar of 0.6, though an absorption also has the attraction that these leave out. The error in a change was 1.2 eV, against 2.1 for predicting none. HSE06's thermodynamic levels in two silicate glasses failed against redox potentials in melts: under 80% of pairs were in order, and changes were worse than predicting none. A melt compensates each charge and these cells don't, and the errors follow the defect's charge, by about 1 eV for each unit.", "definitions": "A level is the Fermi level at which two relaxed charges are equal in energy, whatever barrier lies between them. A vertical level keeps the atoms of its first charge, and has no attraction between electron and hole. Each method's edges are its own highest filled and lowest empty levels of the same cell with nothing added. They can be tail states, and they and the film's own traps can lie on the miscoordinated atoms that a fast quench leaves. U is the level at which a charge gains an electron less that at which it loses one. It is given only at sites where every carrier is on or beside the defect, and the spin on the S changes in both steps with no bond between anions made or broken, so its mean needn't be the difference of the mean levels. A carrier counts as spread if under about half of it lies in a sphere of 15 atoms' volume. So small a cell can't hold a shallow, hydrogen-like state. A state with no unpaired electron is spin-restricted. Each method has its own state of each charge, which is the lowest that it found, except that one with a spread carrier has to be 0.7 eV lower to count, and one with a carrier trapped elsewhere 0.5 eV. Charges that weren't tried can be lower, as the film itself can trap further carriers. A bond is any contact within 0.45 Å of the covalent radii's sum that no third atom bridges at over 80°. Formation energies have the Fermi level at the method's own valence edge, and exchange atoms with orthorhombic S₈ and fcc Al. They leave out what the glass itself gained, where undoing the defect shows a gain. If the S held all the change, its formal valence would be the charge plus 3. An atom's spin or share is that in its Voronoi cell.", "charges_tried": ["+3", "+2", "+1", "0"], "site": "6 of 6", "place_angstrom": [0.75, 8.6, 6.04], "bonds_of_the_Al_that_was_there_in_r2scan": "O at 1.81, O at 1.82, O at 1.82, O at 1.84, O at 1.99 Å", "the_host_cells_atoms_by_number_of_bonds_in_r2scan": {"Al": {"4": 23, "5": 18, "6": 3}, "O": {"2": 2, "3": 60, "4": 4}}, "structure_before_relaxing_made_from_the_r2scan_host": {"lattice_angstrom": [[10.379, -0.126, -0.168], [-0.122, 10.994, 0.298], [-0.164, 0.294, 10.325]], "positions_angstrom": {"Al1": [9.37, 5.5, 9.98], "Al2": [4.65, 4.14, 8.92], "Al3": [6.24, 9.67, 0.53], "Al4": [5.31, 1.0, 8.33], "Al5": [2.15, 4.43, 6.67], "Al6": [9.16, 10.41, 7.39], "Al7": [10.15, 7.38, 1.06], "Al8": [6.72, 7.25, 6.27], "Al9": [5.57, 5.66, 3.26], "Al10": [1.83, 10.7, 7.97], "Al11": [3.55, 9.36, 9.43], "Al12": [1.16, 7.33, 8.89], "Al13": [2.05, 1.73, 5.33], "Al14": [7.47, 1.43, 6.8], "Al15": [10.28, 11.08, 3.56], "Al16": [8.65, 8.2, 3.78], "Al17": [3.04, 5.98, 4.01], "Al18": [3.95, 3.55, 1.84], "Al19": [4.0, 6.62, 7.93], "Al20": [2.92, 0.42, 2.65], "Al21": [7.67, 2.97, 0.29], "Al22": [0.22, 1.63, 0.87], "Al23": [8.01, 4.48, 5.14], "Al24": [8.55, 0.62, 9.44], "Al25": [1.61, 8.7, 3.57], "Al26": [1.1, 4.72, 2.21], "Al27": [7.91, 8.29, 9.04], "Al28": [9.87, 2.8, 3.22], "Al29": [7.86, 5.78, 2.03], "Al30": [0.35, 6.05, 4.68], "Al31": [4.38, 8.55, 2.34], "Al32": [7.7, 0.39, 2.15], "Al33": [0.78, 10.07, 10.88], "Al34": [10.03, 5.36, 7.37], "Al35": [4.69, 3.72, 5.64], "Al36": [6.99, 10.04, 4.84], "Al37": [2.98, 2.4, 10.17], "Al38": [3.97, 9.02, 6.15], "Al39": [5.11, 0.81, 4.88], "Al40": [5.52, 6.89, 0.17], "Al41": [7.06, 4.31, 7.69], "Al42": [6.58, 2.65, 3.2], "Al43": [0.52, 2.28, 8.1], "O44": [4.55, 5.19, 4.71], "O45": [7.18, 8.22, 4.81], "O46": [6.41, 8.48, 9.95], "O47": [0.77, 9.97, 4.61], "O48": [6.97, 5.53, 6.29], "O49": [1.69, 1.3, 7.05], "O50": [0.57, 3.09, 1.83], "O51": [8.92, 2.34, 10.09], "O52": [8.6, 4.95, 8.4], "O53": [5.81, 9.51, 2.21], "O54": [10.44, 4.52, 3.46], "O55": [5.61, 1.06, 6.58], "O56": [8.2, 3.13, 3.87], "O57": [7.76, 3.13, 6.46], "O58": [5.17, 9.98, 5.28], "O59": [2.89, 7.78, 8.69], "O60": [2.81, 4.63, 2.67], "O61": [3.76, 3.77, 0.11], "O62": [8.71, 7.18, 10.12], "O63": [7.9, 10.87, 6.22], "O64": [0.64, 3.85, 7.33], "O65": [8.39, 4.48, 0.94], "O66": [7.63, 10.67, 0.83], "O67": [3.2, 5.08, 7.87], "O68": [5.5, 3.97, 2.48], "O69": [1.29, 2.3, 9.73], "O70": [0.74, 8.18, -0.24], "O71": [4.92, 7.58, 6.72], "O72": [1.93, 5.6, 5.42], "O73": [5.42, 2.56, 4.56], "O74": [4.33, 7.06, 3.25], "O75": [9.32, 1.2, 2.35], "O76": [6.41, 3.8, 9.38], "O77": [3.05, 9.62, 2.83], "O78": [6.94, 1.99, 1.59], "O79": [3.31, 0.85, 4.36], "O80": [7.06, 1.18, 8.53], "O81": [4.19, 8.06, 0.6], "O82": [9.46, 1.14, 7.66], "O83": [2.98, 3.16, 5.77], "O84": [8.5, 10.0, 3.59], "O85": [2.47, 8.45, 5.41], "O86": [6.21, 6.28, 1.62], "O87": [0.34, 5.85, 1.19], "O88": [2.14, 10.47, 9.74], "O89": [10.05, 7.63, 4.68], "O90": [1.61, 6.89, 3.4], "O91": [10.93, 8.78, 1.91], "O92": [3.58, 1.74, 1.61], "O93": [5.32, 3.91, 7.24], "O94": [10.02, 11.2, 10.48], "O95": [4.12, 2.17, 8.88], "O96": [3.39, 10.0, 7.56], "O97": [0.5, 5.73, 9.14], "O98": [4.87, 10.58, 9.69], "O99": [1.16, 11.48, 2.37], "O100": [6.63, 0.63, 3.67], "O101": [5.1, 6.08, 9.18], "O102": [7.79, 7.94, 7.4], "O103": [0.53, 7.24, 7.24], "O104": [0.4, 9.88, 7.29], "O105": [7.31, 5.49, 3.72], "O106": [0.53, 1.77, 4.43], "O107": [8.49, 9.93, 8.92], "O108": [8.81, 7.24, 2.33], "O109": [9.52, 5.26, 5.68], "S110": [0.75, 8.6, 6.04]}}, "gap_in_hse06_ev": 5.28, "gap_in_r2scan_ev": 4.16, "levels": [{"charges": "+3/+2", "above_valence_edge_in_hse06_ev": 2.52, "below_conduction_edge_in_hse06_ev": 2.76, "above_valence_edge_in_r2scan_ev": 1.33}, {"charges": "+2/+1", "above_valence_edge_in_hse06_ev": -0.24, "below_conduction_edge_in_hse06_ev": 5.52, "above_valence_edge_in_r2scan_ev": -1.02, "notes_on_hse06": ["Here it lies below the valence edge, so charge +2 is at best metastable."]}, {"charges": "+1/0", "above_valence_edge_in_hse06_ev": 3.38, "below_conduction_edge_in_hse06_ev": 1.9, "above_valence_edge_in_r2scan_ev": 2.36}, {"charges": "+3/+1", "above_valence_edge_in_hse06_ev": 1.14, "below_conduction_edge_in_hse06_ev": 4.14, "above_valence_edge_in_r2scan_ev": 0.15}], "vertical_levels": [{"from_charge": "+2", "to_charge": "+3", "above_valence_edge_in_hse06_ev": -0.88, "below_conduction_edge_in_hse06_ev": 6.16, "notes_on_hse06": ["Here it lies within the valence band."]}, {"from_charge": "+2", "to_charge": "+1", "above_valence_edge_in_hse06_ev": 3.05, "below_conduction_edge_in_hse06_ev": 2.23}, {"from_charge": "0", "to_charge": "+1", "above_valence_edge_in_hse06_ev": -0.13, "below_conduction_edge_in_hse06_ev": 5.41, "notes_on_hse06": ["Here it lies within the valence band."]}], "u_by_charge_in_hse06_ev": {"+2": -2.76, "+1": 3.62}, "states_in_hse06": [{"charge": "+3", "unpaired_electrons": 0, "lowest_of_the_charges_tried_at_fermi_levels": "below 1.14 eV", "formation_energy_in_r2scan_ev": 5.09, "correction_included_in_hse06_ev": 1.61, "bonds_of_the_added_S": "O at 1.45, O at 1.46, O at 1.47, O at 1.50 Å", "unpaired_electrons_tried_in_either_method": [0, 2], "starts": {"HSE06": 1, "r²SCAN": 21}, "largest_force_ev_per_angstrom": 0.035, "relaxed_positions_of_atoms_that_moved_over_0.15_angstrom": {"Al1": [9.36, 5.56, 9.75], "Al2": [4.7, 4.04, 9.1], "Al3": [6.37, 9.66, 0.65], "Al4": [5.25, 0.82, 8.48], "Al6": [8.68, 10.23, 7.41], "Al7": [10.22, 7.33, 0.74], "Al8": [6.78, 7.43, 6.2], "Al10": [2.48, 10.65, 7.76], "Al11": [3.72, 9.45, 9.72], "Al12": [1.48, 7.23, 8.5], "Al14": [7.33, 1.54, 6.88], "Al15": [10.2, 11.13, 3.67], "Al16": [7.88, 8.47, 3.13], "Al20": [3.04, 0.39, 2.76], "Al22": [0.19, 1.75, 0.74], "Al25": [1.62, 8.93, 3.12], "Al26": [1.07, 4.73, 2.02], "Al31": [4.58, 8.46, 2.47], "Al32": [7.82, 0.62, 2.1], "Al33": [0.69, 9.96, 10.36], "Al34": [9.8, 4.75, 7.28], "Al36": [7.0, 10.25, 4.83], "Al38": [4.34, 9.33, 6.54], "Al39": [5.12, 0.99, 4.99], "Al41": [6.9, 4.44, 7.69], "Al43": [0.58, 1.98, 8.06], "O45": [7.1, 8.39, 4.72], "O47": [0.77, 9.45, 4.73], "O48": [7.09, 5.72, 6.37], "O49": [1.73, 1.09, 7.01], "O52": [8.51, 4.68, 8.47], "O53": [6.29, 8.99, 2.32], "O54": [10.31, 4.7, 3.2], "O55": [5.5, 1.39, 6.7], "O57": [7.62, 3.25, 6.51], "O58": [5.3, 10.21, 5.39], "O59": [3.14, 8.01, 8.68], "O60": [2.73, 4.75, 2.59], "O63": [7.74, 11.09, 6.2], "O64": [0.65, 3.6, 7.33], "O66": [7.73, 10.66, 0.93], "O67": [2.66, 5.74, 7.79], "O70": [0.73, 8.06, -0.72], "O71": [5.03, 7.69, 6.72], "O72": [1.82, 5.42, 5.26], "O73": [5.56, 2.69, 4.64], "O75": [9.46, 1.28, 2.3], "O77": [3.34, 9.61, 2.92], "O78": [7.06, 2.15, 1.54], "O79": [3.4, 1.05, 4.36], "O80": [7.04, 0.89, 8.54], "O81": [4.25, 8.02, 0.77], "O82": [9.45, 0.96, 7.71], "O83": [2.98, 3.17, 5.97], "O85": [2.7, 9.77, 6.32], "O87": [0.48, 5.81, 0.81], "O88": [2.19, 10.44, 9.53], "O89": [9.7, 7.54, 5.04], "O90": [1.58, 7.17, 3.61], "O91": [11.14, 8.65, 1.43], "O92": [3.41, 1.73, 1.63], "O93": [5.05, 4.35, 7.34], "O94": [10.15, 11.24, 10.59], "O96": [4.29, 10.3, 8.12], "O97": [0.19, 6.02, 8.52], "O98": [4.82, 10.79, 10.39], "O99": [1.25, 10.89, 2.93], "O100": [6.62, 0.71, 3.5], "O102": [7.69, 8.45, 7.32], "O103": [1.17, 7.81, 6.64], "O104": [-0.33, 9.62, 6.73], "O107": [8.68, 9.83, 9.13], "O109": [9.55, 5.08, 5.6], "S110": [0.25, 8.61, 5.86]}}, {"charge": "+2", "unpaired_electrons": 1, "carriers": "on or beside the defect", "formation_energy_in_r2scan_ev": 6.42, "correction_included_in_hse06_ev": 0.86, "bonds_of_the_added_S": "O at 1.50, O at 1.50, O at 1.64, O at 1.99, O at 2.06 Å", "atoms_with_most_spin": [{"atom": "S110", "spin": 0.36}, {"atom": "O47", "spin": 0.2, "from_the_added_atom_angstrom": 2.0, "bonds": "Al at 1.77, Al at 1.80, S at 1.99 Å"}, {"atom": "O85", "spin": 0.15, "from_the_added_atom_angstrom": 2.1, "bonds": "Al at 1.76, Al at 1.79, S at 2.06 Å"}, {"atom": "O103", "spin": 0.12, "from_the_added_atom_angstrom": 1.5, "bonds": "S at 1.50, Al at 1.86 Å"}], "other_minima": [{"uncorrected_energy_over_this_in_hse06_ev": -0.35, "unpaired_electrons": 1, "carriers": "some trapped elsewhere in the film"}, {"uncorrected_energy_over_this_in_hse06_ev": 1.93, "unpaired_electrons": 1, "carriers": "some trapped elsewhere in the film"}], "unpaired_electrons_tried_in_either_method": [1], "starts": {"HSE06": 3, "r²SCAN": 26}, "largest_force_ev_per_angstrom": 0.034, "relaxed_positions_of_atoms_that_moved_over_0.15_angstrom": {"Al2": [4.74, 3.98, 9.08], "Al3": [6.27, 9.69, 0.69], "Al4": [5.22, 0.76, 8.35], "Al6": [8.77, 10.05, 7.32], "Al7": [10.24, 7.24, 0.86], "Al10": [2.31, 10.53, 7.7], "Al11": [3.61, 9.39, 9.66], "Al12": [1.49, 7.05, 8.63], "Al25": [1.55, 8.8, 3.06], "Al33": [0.48, 9.85, 10.24], "Al34": [9.82, 4.7, 7.37], "Al36": [6.92, 10.09, 4.72], "Al38": [4.24, 9.21, 6.47], "Al43": [0.56, 1.92, 8.1], "O47": [0.73, 9.75, 4.3], "O48": [7.07, 5.63, 6.39], "O49": [1.7, 1.04, 6.96], "O52": [8.48, 4.71, 8.5], "O53": [5.97, 9.39, 2.38], "O54": [10.37, 4.6, 3.34], "O55": [5.57, 1.29, 6.6], "O59": [3.14, 7.91, 8.67], "O63": [7.71, 10.87, 6.17], "O64": [0.65, 3.53, 7.31], "O67": [2.72, 5.61, 7.86], "O70": [0.78, 7.85, -0.58], "O72": [1.87, 5.48, 5.33], "O76": [6.43, 3.62, 9.33], "O80": [7.03, 0.78, 8.49], "O81": [4.22, 8.02, 0.74], "O82": [9.38, 0.94, 7.61], "O83": [2.98, 3.15, 5.93], "O85": [2.47, 9.42, 6.34], "O87": [0.46, 5.73, 0.96], "O88": [2.03, 10.29, 9.42], "O89": [9.86, 7.64, 4.93], "O90": [1.58, 7.09, 3.57], "O91": [10.97, 8.72, 1.44], "O93": [5.08, 4.28, 7.33], "O96": [4.1, 10.29, 7.93], "O97": [0.3, 5.75, 8.76], "O98": [4.74, 10.72, 10.19], "O102": [7.78, 8.32, 7.38], "O103": [0.83, 7.53, 6.95], "O104": [-0.08, 9.71, 6.65], "O107": [8.9, 9.72, 9.07], "O108": [9.01, 7.16, 2.38], "S110": [0.63, 8.6, 5.92]}}, {"charge": "+1", "unpaired_electrons": 0, "carriers": "on or beside the defect", "lowest_of_the_charges_tried_at_fermi_levels": "above 1.14 eV and below 3.38 eV", "formation_energy_in_r2scan_ev": 5.4, "correction_included_in_hse06_ev": 0.24, "bonds_of_the_added_S": "O at 1.48, O at 1.59, O at 1.60 Å", "unpaired_electrons_tried_in_either_method": [0, 2], "starts": {"HSE06": 1, "r²SCAN": 36}, "largest_force_ev_per_angstrom": 0.02, "relaxed_positions_of_atoms_that_moved_over_0.15_angstrom": {"Al1": [9.16, 5.55, 10.07], "Al2": [4.69, 4.44, 8.87], "Al4": [5.15, 0.62, 8.1], "Al6": [9.33, 10.46, 7.43], "Al7": [10.27, 7.3, 1.11], "Al9": [5.37, 5.53, 3.25], "Al10": [2.2, 11.11, 8.21], "Al11": [3.46, 9.35, 9.9], "Al12": [1.02, 8.3, 8.69], "Al17": [3.17, 6.53, 4.54], "Al18": [4.02, 3.37, 1.58], "Al19": [3.87, 6.86, 8.04], "Al22": [0.08, 1.66, 0.76], "Al25": [1.79, 8.59, 3.53], "Al26": [1.22, 4.61, 2.05], "Al29": [7.76, 5.68, 2.18], "Al30": [0.47, 5.94, 4.59], "Al31": [4.54, 8.61, 2.53], "Al33": [0.77, 10.22, 11.2], "Al36": [7.09, 10.11, 4.94], "Al37": [2.95, 2.04, 10.0], "O44": [4.4, 5.21, 4.77], "O46": [6.51, 8.43, 10.18], "O47": [0.83, 9.87, 4.72], "O49": [1.47, 1.36, 6.94], "O52": [8.74, 4.92, 8.49], "O53": [5.9, 9.62, 2.27], "O54": [10.63, 4.42, 3.4], "O59": [2.84, 8.12, 8.73], "O60": [2.91, 4.5, 2.18], "O61": [3.96, 3.32, -0.19], "O64": [0.63, 4.0, 7.49], "O67": [3.22, 5.24, 7.92], "O70": [0.87, 8.31, 0.04], "O72": [1.87, 5.81, 5.66], "O74": [4.48, 7.12, 3.4], "O76": [6.43, 3.99, 9.36], "O80": [6.88, 1.1, 8.53], "O81": [4.22, 8.0, 0.84], "O85": [2.85, 8.3, 5.07], "O87": [0.41, 5.71, 0.92], "O88": [2.26, 10.64, 10.16], "O91": [10.85, 8.71, 2.14], "O92": [3.57, 1.57, 1.46], "O95": [3.61, 1.42, 8.52], "O96": [3.53, 10.28, 7.36], "O97": [0.32, 6.92, 7.97], "O98": [4.89, 10.37, 9.7], "O99": [1.14, 11.27, 2.39], "O101": [4.96, 6.23, 9.28], "O102": [7.51, 7.7, 7.62], "O103": [-0.92, 9.33, 6.3], "O104": [0.75, 9.97, 8.02], "O105": [7.12, 5.39, 3.8], "O108": [8.9, 7.01, 2.46], "S110": [0.37, 8.8, 5.83]}}, {"charge": "0", "unpaired_electrons": 1, "carriers": "on or beside the defect", "lowest_of_the_charges_tried_at_fermi_levels": "above 3.38 eV", "formation_energy_in_r2scan_ev": 7.76, "bonds_of_the_added_S": "O at 1.52, O at 1.61, O at 2.12 Å", "atoms_with_most_spin": [{"atom": "S110", "spin": 0.61}, {"atom": "O103", "spin": 0.15, "from_the_added_atom_angstrom": 1.5, "bonds": "S at 1.52, Al at 1.78 Å"}], "other_minima": [{"uncorrected_energy_over_this_in_hse06_ev": 0.06, "unpaired_electrons": 1}], "unpaired_electrons_tried_in_either_method": [1], "starts": {"HSE06": 2, "r²SCAN": 35}, "largest_force_ev_per_angstrom": 0.041, "relaxed_positions_of_atoms_that_moved_over_0.15_angstrom": {"Al1": [9.2, 5.54, 10.06], "Al2": [4.7, 4.4, 8.88], "Al4": [5.15, 0.58, 8.11], "Al9": [5.37, 5.49, 3.24], "Al10": [2.22, 11.08, 8.25], "Al11": [3.45, 9.3, 9.88], "Al12": [1.04, 8.18, 8.73], "Al16": [8.83, 8.2, 3.77], "Al17": [3.16, 6.49, 4.49], "Al18": [4.02, 3.31, 1.6], "Al19": [3.92, 6.83, 8.0], "Al25": [1.55, 8.46, 3.61], "Al26": [1.24, 4.71, 2.11], "Al29": [7.77, 5.69, 2.19], "Al31": [4.43, 8.55, 2.5], "Al33": [0.77, 10.22, 11.19], "Al34": [9.92, 5.32, 7.27], "Al37": [2.96, 2.01, 10.02], "O44": [4.41, 5.17, 4.77], "O45": [7.37, 8.22, 4.87], "O46": [6.5, 8.39, 10.15], "O47": [1.14, 10.1, 4.39], "O49": [1.5, 1.31, 6.94], "O52": [8.73, 4.87, 8.49], "O54": [10.59, 4.5, 3.41], "O59": [2.87, 8.06, 8.7], "O60": [2.92, 4.45, 2.21], "O61": [3.96, 3.3, -0.18], "O63": [7.75, 10.86, 6.35], "O64": [0.63, 3.95, 7.45], "O68": [5.47, 3.83, 2.42], "O70": [0.92, 8.28, 0.06], "O72": [1.87, 5.78, 5.62], "O74": [4.5, 7.08, 3.4], "O76": [6.43, 3.96, 9.37], "O77": [2.98, 9.53, 2.71], "O80": [6.86, 1.09, 8.54], "O81": [4.19, 7.92, 0.81], "O85": [2.87, 8.24, 5.09], "O86": [6.16, 6.14, 1.67], "O87": [0.42, 5.73, 0.92], "O88": [2.26, 10.6, 10.11], "O89": [10.35, 7.68, 4.48], "O90": [1.77, 6.7, 3.29], "O91": [10.74, 8.75, 2.1], "O92": [3.59, 1.51, 1.47], "O95": [3.63, 1.39, 8.53], "O96": [3.54, 10.23, 7.37], "O97": [0.4, 6.77, 8.07], "O98": [4.89, 10.33, 9.7], "O99": [1.13, 11.37, 2.25], "O101": [5.0, 6.19, 9.25], "O102": [7.73, 7.77, 7.52], "O103": [-0.42, 10.3, 5.99], "O104": [0.71, 9.85, 8.06], "O105": [7.12, 5.36, 3.8], "O106": [0.59, 1.74, 4.3], "O108": [8.86, 7.04, 2.4], "S110": [1.0, 9.75, 5.96]}}]}